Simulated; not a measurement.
{"formula": "Rb3USn2S6", "space_group": "C2/m", "property": "Mössbauer parameters", "of": {"nucleus": "119Sn"}, "method": {"name": "r²SCAN+rVV10", "program": "dft", "known_error": "In our tests its isomer shifts missed 27 measured ones by 0.12 mm/s on average, and its splittings were typically a quarter off, and too large for tin(II)."}, "notes": ["The parameters are for atoms at rest. Velocities are for the γ ray of 23.87 keV. The splitting has the sign of eQVzz, for the excited level's tabulated quadrupole moment Q of −132 mb (Stone, IAEA, INDC(NDS)-0833, 2021).", "The hyperfine field rests on the calculated magnetic order, leaves out its orbital and dipolar parts, and isn't given as a value. At Sb in Pd₂MnSb it was 15% too large (Phys. Rev. C 13, OSTI 7362589).", "The isomer shift is against CaSnO₃ or SnO₂, from the density at the nucleus by a straight line that is fitted to the measured shifts of 27 sites. How well it ranks similar crystals hasn't been tested.", "Spin–orbit coupling is left out, which can move the gradients at and beside U and Sn. In our tests it moved some heavy elements' by next to nothing, and Bi's in Bi₂Se₃ by over half.", "The gradients are those of the magnetic state, whose order, uneven filling of the orbitals or slight distortion can give a site a gradient or an asymmetry that the structure's symmetry forbids.", "The remaining notes are on the crystal's structure and ground state.", "A partly filled 5f shell has several states in r²SCAN, and a calculation can end in one that is up to 0.1 eV per atom above the lowest, with another gap and another ranking of the magnetic orders.", "The ground state's moments on uranium are the spins alone, without the orbital moments that spin–orbit coupling brings. The real moments on uranium, and their order, may be quite different, or they may vanish.", "r²SCAN puts the filled 5f levels of uranium too high and the empty ones too low, so the real gap may be much wider than r²SCAN's.", "With spin–orbit coupling a gap in r²SCAN+rVV10 is usually too narrow, so it needn't be nearer the real one than the gap without.", "r²SCAN+rVV10 can choose the wrong magnetic order, or give one to a crystal that really has none."], "structure": {"cell": {"a": 7.264, "b": 12.543, "c": 7.78, "beta": 107.93}, "sites": [["Rb", "2a", 0, 0, 0], ["Rb", "4g", 0, 0.3232, 0], ["U", "2d", 0, 0.5, 0.5], ["Sn", "4h", 0, 0.1653, 0.5], ["S", "4i", 0.2593, 0, 0.6965], ["S", "8j", 0.2176, 0.3462, 0.6922]], "relaxed_in": "r²SCAN+rVV10", "starting_structure": "a calculated one from the Alexandria database"}, "values": {"sites": {"Sn": {"isomer_shift_mm_per_s": 3.88, "quadrupole_splitting_mm_per_s": 0.06, "Vzz_1e21_V_per_m2": -0.65, "asymmetry": 0.71, "Vzz_axis": "along c", "contact_hyperfine_field_T": null}}}, "ground_state": {"method": "r²SCAN+rVV10", "program": "dft", "energy_above_hull_meV_per_atom": 5, "magnetic_order": "antiferromagnetic"}, "notes_on_the_results": {"notes": ["At Sn the calculation gives a contact hyperfine field of size 8.1 T.", "By Löwdin's projections, Sn's valence shell holds 1.89 s and 1.59 p electrons, of which the p orbital along the axis of Vzz holds 0.55 electrons, and the two across it 0.52 each on average. These counts move charge from anions to cations, so they compare only between sites with like neighbours, and to about 0.03 electron. In our tests an imbalance of under 0.2 electron followed the gradient poorly. In a few test crystals an s electron was worth about +3.6 mm/s of shift, and a p electron −0.4."]}, "run_times": {"this_property": ["r²SCAN+rVV10 single point with electric field gradients (24 atoms, 90 k-points, spin-polarised): 98 s on 16 vCPUs (Intel Xeon).", "r²SCAN+rVV10 single point (24 atoms, 90 k-points, spin-polarised): 1.8 min on 16 vCPUs (Intel Xeon).", "Together these used 55 vCPU-minutes."]}}